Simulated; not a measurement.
{"formula": "Ag2GaAlO4", "space_group": "P-3m1", "property": "point defect", "of": {"defect": "N on O's site", "site": ["O", "2d", "1/3", "2/3", 0.0827]}, "method": {"name": "HSE06 supercell at one k-point, with the atoms held where r²SCAN left them after a search in PBEsol, and corrected for its size", "program": "VASP 6.6.1, with our DFT code for the band gap and the permittivities, and pydefect 0.10.1 for the correction", "known_error": "Only two deep acceptors' levels were checked, which were 0.06 and 0.13 eV deeper than measured; it binds localised holes less deeply than our study in r²SCAN, by up to 2 eV in the widest gaps."}, "notes": ["Charges from +1 to −1 were calculated, in a supercell of 96 atoms whose images lie 10.2 Å apart. There, at one mean-value k-point, away from Γ, VASP relaxed nine defect structures with PBEsol, and then, with r²SCAN, the best at each charge that the defect held. A relaxation stops, often at its first step in the second functional, once it is predicted to gain under 4 meV more in the first or 8 meV in the second, and that gain is counted. One that runs out of steps may have up to 50 meV left. The size correction (after Kumagai and Oba) uses a static permittivity of 8.2 to 11.4 by axis. Of two sites it is on the one that is lowest at a charge of −1, by 0.43 eV in PBEsol. Its other charges were started only there, and on another site its levels may differ.", "Only the nearest neighbours are listed, so longer bonds may be left out.", "The remaining notes are on the crystal's structure and ground state.", "r²SCAN puts Cu's and Ag's filled d levels too high, so such a compound's gap is typically 0.8 to 1.5 eV too narrow, and can close."], "caution": "Some of these results are doubtful; see the notes after them.", "structure": {"cell": {"a": 2.931, "c": 12.349}, "sites": [["Ag", "2d", "1/3", "2/3", 0.253], ["Ga", "1a", 0, 0, 0], ["Al", "1b", 0, 0, 0.5], ["O", "2d", "1/3", "2/3", 0.0827], ["O", "2d", "1/3", "2/3", 0.4238]], "relaxed_in": "r²SCAN", "starting_structure": "a calculated one from the Open Quantum Materials Database"}, "values": {"host_band_gap_eV": 2.42, "stable_charges": [0, -1], "further_charges_may_be_stable": true, "transition_levels": [{"charges": "0/-1", "above_valence_band_eV": 0.75, "below_conduction_band_eV": 1.68}]}, "ground_state": {"method": "r²SCAN", "program": "our DFT code", "energy_above_hull_meV_per_atom": 8, "magnetic_order": "none"}, "notes_on_the_results": {"notes": ["VASP then ran HSE06 on three of the defect's structures and on the perfect cell, with the atoms held. Those are the states that were stable in r²SCAN or might become so, and the hybrid hasn't tested any other charge. The valence-band top is the perfect cell's highest level, moved by r²SCAN's step from its k-point to the true top, and the gap of 2.4 eV is HSE06's by our DFT code.", "As the Fermi level rises through the gap, the defect's charge goes from 0 to −1. (0/−1) lies 0.75 eV above the valence-band top and 1.68 eV below the conduction-band bottom. No positive state was found to be stable in the gap (but no starting structure put a second hole into the first one's distortion).", "Counting from the valence-band top, the study from r²SCAN's energies, in the same gap, has (0/−1) at 0.76 eV. That study's energy at a charge of 0 isn't plain r²SCAN's, whose self-interaction tends to spread a carrier. The trapped hole's energy is taken from its orbital, as calculated in the same structure without that carrier. Not all of that study's levels are settled.", "At a charge of −1, it has 3 Ga at 1.95 Å and 1 Ag at 2.03 Å, where O had 3 Ga at 1.98 Å and 1 Ag at 2.10 Å. At a charge of 0, with one unpaired electron and 42% of the atoms' spin on one N and one Ag, it has 3 Ga at 1.96 Å and 1 Ag at 2.02 Å, where O had 3 Ga at 1.98 Å and 1 Ag at 2.10 Å.", "With self-interaction taken out, the study in r²SCAN traps a hole 0.76 eV from the valence-band top, at a charge of 0. Methods can differ by half an eV or more on such a carrier, even on one structure.", "HSE06 often makes so wide a gap too narrow, by a few tenths of an eV or, in the widest, by over 2 eV, so levels may lie further from one edge or both than is given, and one just inside the true gap may be missed."]}, "run_times": {"this_property": ["Our DFT code, r²SCAN single point (8 atoms, 128 k-points): 5 s on 4 vCPUs (AMD EPYC).", "Our DFT code, HSE06 single point with band energies (8 atoms, 225 k-points, bands at 3 k-points): 62 s on 16 vCPUs (AMD EPYC).", "Our DFT code, r²SCAN single point with band energies (8 atoms, 225 k-points, bands at 4 k-points): 7 s on 4 vCPUs (AMD EPYC).", "Our DFT code, r²SCAN DFPT Γ-point phonons, permittivity and Born charges with their ground state (8 atoms, 225 k-points, further k-points of its own for the field's response): 18 s on 16 vCPUs (AMD EPYC).", "pydefect, finite-size charge corrections, 14 runs: 2 to 4 s each on 4 vCPUs (AMD EPYC), summing to 34 s.", "Its runs, timed or not, include those on the perfect crystal, and the semilocal search for the defect's structures."]}}